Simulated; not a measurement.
{"formula": "Cr2TiO5", "space_group": "C2/c", "property": "magnetic ground state among collinear orders", "method": {"name": "r²SCAN+U (U = 1 eV on Cr and 1.4 eV on Ti)", "program": "dft", "known_error": "On oxides and halides with a U in our tests, it told rightly whether a magnet has a net moment or is an antiferromagnet in 158 of 184, missed measured ordered moments by 0.3 μB on average, and gave an order to 10 of 11 that really have none. Its competing phases and elements may have used any of our builds. Put on one zero, their energies agreed within 0.13 meV per atom in nine of ten, but about one magnetic run in fifty ended in another state."}, "notes": ["The moments are spins alone, and a site's is that within a sphere whose radius is about 0.4 of its atom's shortest bond.", "In our tests on oxides, the gap in r²SCAN with a U missed measured ones by 0.5 eV on average, and was about as often too wide as too narrow."], "caution": "Some of these results are doubtful; see the notes after them.", "values": {"magnetic_order": "antiferromagnetic", "kind_of_order_is_decided_in_this_method": true, "net_moment_μB_per_formula_unit": 0.0, "site_moments_μB": {"Cr": [2.36, -2.36]}, "list_of_orders": [{"order": "the ground state's order (spins opposed in all of the Cr–Cr pairs at 2.70 Å, all at 3.12 Å and none at 3.42 Å)", "energy_meV_per_magnetic_atom": -17.4}, {"order": "spins opposed in all of the Cr–Cr pairs at 2.70 Å, none at 3.12 Å and none at 3.42 Å", "energy_meV_per_magnetic_atom": -12.9}, {"order": "spins opposed in all of the Cr–Cr pairs at 2.70 Å, half at 3.12 Å and half at 3.42 Å", "energy_meV_per_magnetic_atom": -12.3}, {"order": "spins opposed in all of the Cr–Cr pairs at 2.70 Å, all at 3.12 Å and all at 3.42 Å", "energy_meV_per_magnetic_atom": -9.1}, {"order": "parallel spins", "energy_meV_per_magnetic_atom": 0}]}, "structure": {"cell": {"a": 9.789, "b": 5.028, "c": 7.135, "beta": 111.72}, "sites": [["Cr", "8f", 0.1233, 0.4933, 0.2135], ["Ti", "4a", 0, 0, 0], ["O", "4e", 0, 0.8068, 0.25], ["O", "8f", 0.0828, 0.3366, 0.4458], ["O", "8f", 0.1876, 0.1512, 0.1524]], "relaxed_in": "r²SCAN+U (U = 1 eV on Cr and 1.4 eV on Ti)", "starting_structure": "a calculated one from the Alexandria database"}, "ground_state": {"method": "r²SCAN+U", "program": "dft", "energy_above_hull_meV_per_atom": 55}, "notes_on_the_results": {"notes": ["By their coarse meshes of k-points, the list's energies can be several meV off.", "Another structure of this formula, one from OQMD in space group Cmcm, lies 12 meV per atom below the crystal.", "Spins are opposed in all of the Cr–Cr pairs at 2.65 Å and in all at 3.11 Å. The spins form alternating (1 0 −2) layers, 1.8 Å apart.", "This is the lowest state found from 11 collinear starts. The list's distances and energies, per Cr, are from rougher runs with fewer k-points, on the structure relaxed from parallel spins. With the two compared states relaxed and with the full k-points, this state lies 23 meV per Cr below parallel spins. The list leaves out further states, from −6.5 up."]}}